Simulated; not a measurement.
{"material": "GaN with O on 12.5% of the anion sites and compensating vacancies on 4.17% of the cation sites, stress-free", "series": ["Wurtzites with 6 O on anion sites and 2 cation vacancies, in a cell of 48 formula units, stress-free: the host changes", "GaN with 3n O on anion sites and n cation vacancies, in a cell of 48 formula units, stress-free: the number n changes"], "method": "Plane-wave PAW DFT in our DFT code, with static nuclei, in a neutral periodic cell of 48 formula units, Ga46N42O6. Structures were searched with the learned potential PET-MAD, which also proposed the steps, and relaxed on r²SCAN+rVV10's forces at the k-point (¼, ¼, ¼). Values in r²SCAN, PBEsol and LDA are each relaxed again in that functional, on its own lattice, and HSE06's are single points on the r²SCAN+rVV10 structures. Energies, gaps and charges are taken on four k-points that include Γ, after a search for lower electronic states, which also tries spin in the main method, and in the others if the gap is narrow. A gap is between the last filled and the first empty level there, a defect's included. The smooth cutoff is centred at 570 eV, or 510 eV in HSE06. The cell's size and c/a are free, and it keeps its hexagonal or cubic shape. Coordinations are Hoppe's effective ones, with their weighted bond lengths. PET-MAD tried each compensating vacancy or guest anion on each site in turn, separately in each stress-free phase. The layered structure is the wurtzite's own cell, relaxed with each column's mean buckling held at zero, so it needn't be a minimum. Two cells' levels are lined up by the mean electrostatic potential at their N atoms. There is no vibrational, surface or interface energy.", "known_errors": ["The checks against measurements give mean differences, for r²SCAN+rVV10 unless another method is named. Our marks were set beforehand. A value's is in brackets, and changes between compositions or stresses have to be within 50% of their size, with 80% going the right way.", "The lattice constant a, against AlScN and GaScN films: 0.8% off on 13 values (mark 1%); the changes are 31% off; 9 of 9 go the right way. This met our marks.", "The ratio c/a, against AlScN, AlBN, GaScN and ZnMgO films: 0.9% off on 20 values (mark 1.5%); the changes are 33% off; 12 of 12 go the right way. This met our marks.", "The HSE06 gap, against AlScN, AlBN, AlYN and ZnMgO films: 12% off on 13 values (mark 10%); the changes are 39% off; 7 of 8 go the right way. This missed our marks.", "The dopant's share past which rock salt is lower than wurtzite, against where it first appears in films: 33% off on 4 values (mark 25%). This missed our marks. It's 49% against 35 to 40% in AlScN, 37% against 58% in ZnMgO, and 19% against 30% in AlCrN.", "Other dopants weren't checked, nor the effects of vacancies or strain.", "VASP's r²SCAN+rVV10 differs by 1% on 7 energies (of 339 meV per formula unit on average).", "In undoped crystals, on 33 energies (of 350 meV per formula unit on average), the differences from the RPA are 3% for r²SCAN+rVV10, 5% for r²SCAN, 9% for PBEsol, 6% for LDA and 4% for HSE06.", "A doped cell's stress-free phases are searched twice, the second time harder. So a lower form may remain.", "Another quasi-random arrangement of the dopants changed 36 energies between phases by 5% on average, and 27 meV per formula unit at most."], "energy_over_the_wurtzite_phase_meV_per_formula_unit": {"layered hexagonal (held flat)": {"r²SCAN+rVV10": 429.3, "r²SCAN": 436.3, "PBEsol": 409.0, "LDA": 424.3, "HSE06": 433.7, "methods_agree_on_the_sign": "yes"}, "rock salt": {"r²SCAN+rVV10": 760.1, "r²SCAN": 811.7, "PBEsol": 732.3, "LDA": 744.1, "HSE06": 830.4, "methods_agree_on_the_sign": "yes"}, "zinc blende": {"r²SCAN+rVV10": 22.5, "r²SCAN": 22.9, "PBEsol": 21.0, "LDA": 20.0, "HSE06": 28.4, "methods_agree_on_the_sign": "yes"}}, "lowest_of_these": {"r²SCAN+rVV10": "wurtzite", "r²SCAN": "wurtzite", "PBEsol": "wurtzite", "LDA": "wurtzite", "HSE06": "wurtzite"}, "changes": {"from": "GaN, stress-free", "the layered hexagonal (held flat) phase's energy over the wurtzite phase's, in meV per formula unit": {"r²SCAN+rVV10": -60.9, "r²SCAN": -59.1, "PBEsol": -59.1, "LDA": -62.7, "HSE06": -56.0, "methods_agree_on_the_sign": "yes"}, "the rock salt phase's energy over the wurtzite phase's, in meV per formula unit": {"r²SCAN+rVV10": -131.2, "r²SCAN": -135.4, "PBEsol": -128.2, "LDA": -136.5, "HSE06": -124.7, "methods_agree_on_the_sign": "yes"}, "the zinc blende phase's energy over the wurtzite phase's, in meV per formula unit": {"r²SCAN+rVV10": 8.8, "r²SCAN": 8.9, "PBEsol": 9.4, "LDA": 9.2, "HSE06": 9.5, "methods_agree_on_the_sign": "yes"}, "the wurtzite phase's gap, in eV": {"r²SCAN+rVV10": -0.64, "r²SCAN": -0.65, "PBEsol": -0.64, "LDA": -0.68, "HSE06": -0.59, "methods_agree_on_the_sign": "yes"}, "the wurtzite phase's last filled and first empty levels, in eV": {"HSE06": [0.51, -0.08]}}, "phases": {"wurtzite": {"search": "PET-MAD relaxed 473 starts, of which 411 kept this phase, and r²SCAN+rVV10 refined 9.", "r²SCAN+rVV10": {"a_A": 3.175, "c_A": 5.165, "c_over_a": 1.627, "mean_u": 0.3774, "least_and_most_buckling_of_a_column_A": [0.52, 0.68], "volume_per_cation_site_A3": 22.55, "by_element": {"Ga": {"coordination": 4.0, "bond_A": 1.934, "bader_charge_e": 1.69}, "N": {"coordination": 4.0, "bond_A": 1.94, "bader_charge_e": -1.67}, "O": {"coordination": 2.8, "bond_A": 1.878, "bader_charge_e": -1.32}}}, "r²SCAN": {"a_A": 3.183, "c_A": 5.177}, "PBEsol": {"a_A": 3.182, "c_A": 5.178}, "LDA": {"a_A": 3.152, "c_A": 5.132}, "gap_eV": {"r²SCAN+rVV10": 1.73, "r²SCAN": 1.71, "PBEsol": 1.25, "LDA": 1.45, "HSE06": 2.67}, "lowest_sites_found": [{"what": "cation vacancy", "bonded_sites": ["N", "O", "O", "O"], "nearest_vacancy_A": 3.2}, {"what": "cation vacancy", "bonded_sites": ["O", "O", "O", "O"], "nearest_vacancy_A": 3.2}, {"what": "O", "bonded_sites": ["Ga", "Ga", "Ga", "vacancy"], "nearest_vacancy_A": 1.9}, {"what": "O", "bonded_sites": ["Ga", "Ga", "Ga", "vacancy"], "nearest_vacancy_A": 2.0}, {"what": "O", "bonded_sites": ["Ga", "Ga", "Ga", "vacancy"], "nearest_vacancy_A": 1.9}, {"what": "O", "bonded_sites": ["Ga", "Ga", "Ga", "vacancy"], "nearest_vacancy_A": 1.9}, {"what": "O", "bonded_sites": ["Ga", "Ga", "vacancy", "vacancy"], "nearest_vacancy_A": 1.9}, {"what": "O", "bonded_sites": ["Ga", "Ga", "Ga", "vacancy"], "nearest_vacancy_A": 1.9}]}, "layered hexagonal (held flat)": {"r²SCAN+rVV10": {"a_A": 3.304, "c_A": 4.648, "c_over_a": 1.407, "mean_u": 0.5, "least_and_most_buckling_of_a_column_A": [0.0, 0.0], "volume_per_cation_site_A3": 21.98, "by_element": {"Ga": {"coordination": 3.7, "bond_A": 1.938, "bader_charge_e": 1.73}, "N": {"coordination": 3.6, "bond_A": 1.941, "bader_charge_e": -1.71}, "O": {"coordination": 2.9, "bond_A": 1.925, "bader_charge_e": -1.33}}}, "r²SCAN": {"a_A": 3.306, "c_A": 4.688}, "PBEsol": {"a_A": 3.311, "c_A": 4.668}, "LDA": {"a_A": 3.282, "c_A": 4.617}, "gap_eV": {"r²SCAN+rVV10": 1.88, "r²SCAN": 1.85, "PBEsol": 1.38, "LDA": 1.63, "HSE06": 2.74}, "last_filled_and_first_empty_levels'_shifts_from_the_wurtzite_phase_eV": {"HSE06": [-0.14, -0.07]}}, "rock salt": {"search": "PET-MAD relaxed 591 starts, of which 379 kept this phase, and r²SCAN+rVV10 refined 18.", "r²SCAN+rVV10": {"a_A": 4.216, "volume_per_cation_site_A3": 18.74, "by_element": {"Ga": {"coordination": 5.7, "bond_A": 2.083, "bader_charge_e": 1.77}, "N": {"coordination": 5.6, "bond_A": 2.081, "bader_charge_e": -1.74}, "O": {"coordination": 4.9, "bond_A": 2.099, "bader_charge_e": -1.37}}}, "r²SCAN": {"a_A": 4.228}, "PBEsol": {"a_A": 4.231}, "LDA": {"a_A": 4.192}, "gap_eV": {"r²SCAN+rVV10": 1.72, "r²SCAN": 1.77, "PBEsol": 1.23, "LDA": 1.24, "HSE06": 2.49}, "last_filled_and_first_empty_levels'_shifts_from_the_wurtzite_phase_eV": {"HSE06": [-0.47, -0.65]}, "lowest_sites_found": [{"what": "cation vacancy", "bonded_sites": ["N", "N", "N", "O", "O", "O"], "nearest_vacancy_A": 3.0}, {"what": "cation vacancy", "bonded_sites": ["N", "N", "N", "O", "O", "O"], "nearest_vacancy_A": 3.0}, {"what": "O", "bonded_sites": ["Ga", "Ga", "Ga", "Ga", "Ga", "vacancy"], "nearest_vacancy_A": 2.1}, {"what": "O", "bonded_sites": ["Ga", "Ga", "Ga", "Ga", "Ga", "vacancy"], "nearest_vacancy_A": 2.1}, {"what": "O", "bonded_sites": ["Ga", "Ga", "Ga", "Ga", "vacancy", "vacancy"], "nearest_vacancy_A": 2.1}, {"what": "O", "bonded_sites": ["Ga", "Ga", "Ga", "Ga", "Ga", "vacancy"], "nearest_vacancy_A": 2.1}, {"what": "O", "bonded_sites": ["Ga", "Ga", "Ga", "Ga", "Ga", "vacancy"], "nearest_vacancy_A": 2.1}, {"what": "O", "bonded_sites": ["Ga", "Ga", "Ga", "Ga", "Ga", "Ga"], "nearest_vacancy_A": 4.7}]}, "zinc blende": {"search": "PET-MAD relaxed 411 starts, of which 411 kept this phase, and r²SCAN+rVV10 refined 9.", "r²SCAN+rVV10": {"a_A": 4.484, "volume_per_cation_site_A3": 22.54, "by_element": {"Ga": {"coordination": 4.0, "bond_A": 1.934, "bader_charge_e": 1.68}, "N": {"coordination": 3.9, "bond_A": 1.938, "bader_charge_e": -1.65}, "O": {"coordination": 3.0, "bond_A": 1.898, "bader_charge_e": -1.32}}}, "r²SCAN": {"a_A": 4.495}, "PBEsol": {"a_A": 4.494}, "LDA": {"a_A": 4.453}, "gap_eV": {"r²SCAN+rVV10": 1.55, "r²SCAN": 1.52, "PBEsol": 1.07, "LDA": 1.27, "HSE06": 2.46}, "last_filled_and_first_empty_levels'_shifts_from_the_wurtzite_phase_eV": {"HSE06": [-0.01, -0.22]}, "lowest_sites_found": [{"what": "cation vacancy", "bonded_sites": ["N", "O", "O", "O"], "nearest_vacancy_A": 7.1}, {"what": "cation vacancy", "bonded_sites": ["N", "O", "O", "O"], "nearest_vacancy_A": 7.1}, {"what": "O", "bonded_sites": ["Ga", "Ga", "Ga", "vacancy"], "nearest_vacancy_A": 1.9}, {"what": "O", "bonded_sites": ["Ga", "Ga", "Ga", "vacancy"], "nearest_vacancy_A": 1.9}, {"what": "O", "bonded_sites": ["Ga", "Ga", "Ga", "vacancy"], "nearest_vacancy_A": 1.9}, {"what": "O", "bonded_sites": ["Ga", "Ga", "Ga", "vacancy"], "nearest_vacancy_A": 1.9}, {"what": "O", "bonded_sites": ["Ga", "Ga", "Ga", "vacancy"], "nearest_vacancy_A": 1.9}, {"what": "O", "bonded_sites": ["Ga", "Ga", "Ga", "vacancy"], "nearest_vacancy_A": 1.9}]}}, "r²SCAN+rVV10_structure_of_the_wurtzite_phase": {"cell_A": [[9.526, 0.0, 0.0], [0.0, 10.999, 0.0], [0.0, 0.0, 10.33]], "fractional_positions": {"Ga": "0.9994 0.9995 0.9987; 0.1661 0.2486 0.9992; 0.9994 0.1662 0.2500; 0.1680 0.4161 0.2515; 0.9999 0.9992 0.5005; 0.1663 0.2500 0.5003; 0.0004 0.1644 0.7509; 0.1654 0.4174 0.7498; 0.1625 0.7479 0.9982; 0.9997 0.6690 0.2489; 0.1665 0.9165 0.2492; 0.0004 0.5014 0.4977; 0.1665 0.7503 0.5007; 0.0001 0.6674 0.7577; 0.1672 0.9158 0.7514; 0.3341 0.0002 0.9999; 0.5016 0.2515 0.9992; 0.3332 0.1674 0.2493; 0.4998 0.4175 0.2492; 0.3329 0.0001 0.4998; 0.4997 0.2504 0.4993; 0.3332 0.1679 0.7506; 0.4988 0.4167 0.7525; 0.3357 0.5023 0.9991; 0.5009 0.7489 0.9992; 0.3328 0.6673 0.2498; 0.4997 0.9169 0.2498; 0.3333 0.5006 0.5018; 0.4995 0.7502 0.5005; 0.3323 0.6674 0.7499; 0.4989 0.9169 0.7503; 0.6670 0.9997 0.9997; 0.8330 0.2547 0.9989; 0.6666 0.1665 0.2499; 0.8304 0.4156 0.2505; 0.6665 0.9994 0.5004; 0.8329 0.2490 0.4989; 0.6649 0.1645 0.7516; 0.6745 0.4987 0.9981; 0.8387 0.7456 0.9977; 0.6664 0.6674 0.2499; 0.8332 0.9163 0.2490; 0.6653 0.5009 0.4986; 0.8334 0.7501 0.4997; 0.6665 0.6686 0.7511; 0.8332 0.9142 0.7511", "N": "0.0000 0.0004 0.1878; 0.1652 0.2520 0.1868; 0.0000 0.1667 0.4392; 0.1671 0.4164 0.4398; 0.0001 0.9984 0.6889; 0.1632 0.2517 0.6892; 0.9987 0.1693 0.9374; 0.1665 0.7493 0.1884; 0.9998 0.6674 0.4382; 0.1665 0.9169 0.4378; 0.1672 0.7506 0.6876; 0.0015 0.6729 0.9366; 0.1684 0.9191 0.9393; 0.3331 0.0009 0.1887; 0.5001 0.2507 0.1882; 0.3327 0.1673 0.4383; 0.4992 0.4170 0.4384; 0.3329 0.0020 0.6883; 0.5022 0.2517 0.6881; 0.3344 0.1675 0.9386; 0.5019 0.4185 0.9388; 0.3308 0.4999 0.1868; 0.4997 0.7500 0.1881; 0.3332 0.6663 0.4383; 0.4995 0.9168 0.4383; 0.3326 0.4996 0.6902; 0.4992 0.7507 0.6886; 0.3330 0.6667 0.9381; 0.5000 0.9161 0.9387; 0.6664 0.0002 0.1886; 0.8340 0.2503 0.1902; 0.6660 0.1667 0.4390; 0.8323 0.4164 0.4443; 0.6662 0.9985 0.6886; 0.6671 0.1665 0.9380; 0.6672 0.5009 0.1897; 0.8331 0.7491 0.1881; 0.6663 0.6670 0.4388; 0.8331 0.9169 0.4379; 0.8331 0.7466 0.6868; 0.6673 0.6651 0.9374; 0.8319 0.9173 0.9389", "O": "0.1856 0.4076 0.9311; 0.9994 0.4993 0.2136; 0.0185 0.5094 0.6809; 0.8327 0.2301 0.6815; 0.8243 0.4107 0.9494; 0.6467 0.5098 0.6812"}}, "run_times": ["one phase's search with PET-MAD, and its r²SCAN+rVV10 relaxations in our DFT code, 6 runs (94 atoms): 774 to 7,069 s each on 8 vCPUs (AMD EPYC, Intel Xeon).", "one route's r²SCAN+rVV10 relaxations and elastic bands in our DFT code, with starts and steps from PET-MAD (94 atoms): 161 s on 8 vCPUs (AMD EPYC).", "r²SCAN+rVV10 single points in our DFT code, with a search for lower electronic states and Bader charges (94 atoms): 745 s on 8 vCPUs (Intel Xeon).", "the phases, bands and saddle relaxed again in r²SCAN, in our DFT code, with steps from PET-MAD (94 atoms): 433 s on 8 vCPUs (Intel Xeon).", "r²SCAN single points in our DFT code, with a search for lower electronic states (94 atoms): 129 s on 8 vCPUs (Intel Xeon).", "the phases, bands and saddle relaxed again in PBEsol, in our DFT code, with steps from PET-MAD (94 atoms): 273 s on 8 vCPUs (Intel Xeon).", "PBEsol single points in our DFT code, with a search for lower electronic states (94 atoms): 71 s on 8 vCPUs (AMD EPYC).", "the phases, bands and saddle relaxed again in LDA, in our DFT code, with steps from PET-MAD (94 atoms): 121 s on 8 vCPUs (Intel Xeon).", "LDA single points in our DFT code, with a search for lower electronic states (94 atoms): 74 s on 8 vCPUs (Intel Xeon).", "HSE06 single points in our DFT code, with a search for lower electronic states (94 atoms): 882 s on 16 vCPUs (AMD EPYC)."]}